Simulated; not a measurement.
{"formula": "ZnGeAs2", "space_group": "I-42d", "property": "an insulator's optical gap, which is its quasiparticle gap less the exciton's binding", "method": {"name": "G₀W₀ with the Wannier–Mott model, starting from the crystal as relaxed in r²SCAN", "program": "dft", "as_run": ["Optical gap by G₀W₀, with the Wannier–Mott model in place of the Bethe–Salpeter equation, in the DFT code, from r²SCAN's states on its structure from r²SCAN. Spin–orbit coupling, phonons and the ions' screening are left out."], "by_quantity": ["optical gap: G₀W₀ and the Wannier–Mott model, for the lowest exciton, which may be dark or indirect; with the binding by the Wannier–Mott model"], "in_general": "The lowest singlet exciton's binding energy is taken off G₀W₀'s gap from r²SCAN, which copper can make 1 eV too low. Spin–orbit coupling, phonons and the ions' screening are left out. The result missed 45 measured optical gaps above 3 eV by 0.4 eV on average, against HSE06's 0.8. It was 0.3 eV too high in d⁰ and f⁰ oxides under 5 eV, probably partly because our basis is incomplete, and averaged 0.3 too low above 5 eV. The DFT code calculates the quasiparticle levels and solves the equation. Our own scripts extrapolate both in k-points and basis, subtract the binding from the gap, and use the Wannier–Mott formula for an exciton that is too wide.", "caveats": ["No parameter was fitted to measurement, but r²SCAN is G₀W₀'s usual start here because it came nearest to measured gaps in tests, which may have included this crystal."]}, "notes": ["Optical gap by G₀W₀, with the Wannier–Mott model in place of the Bethe–Salpeter equation, in the DFT code, from r²SCAN's states on its structure from r²SCAN. Spin–orbit coupling, phonons and the ions' screening are left out."], "structure": {"cell": {"a": 5.672, "c": 11.203}, "sites": [["Zn", "4a", 0, 0, 0], ["Ge", "4b", 0, 0, 0.5], ["As", "8d", 0.2509, 0.25, 0.125]], "relaxed_in": "r²SCAN", "starting_structure": "a measured one from the Crystallography Open Database"}, "values": {"optical_gap_by_G₀W₀_and_the_Wannier–Mott_model_in_eV": "1.02 (with the binding by the Wannier–Mott model)", "energy_of_the_lowest_direct_exciton_by_G₀W₀_and_the_Wannier–Mott_model_in_eV": 1.02, "excess_of_the_least_direct_gap_over_the_band_gap_by_G₀W₀_before_the_exciton_in_eV": 0, "binding_energy_of_the_exciton_that_the_optical_gap_counts_in_eV": "0.0 (by the Wannier–Mott model)", "band_gap_by_G₀W₀_before_the_exciton_in_eV": 1.02, "is_found_to_have_a_dark_or_weak_lowest_exciton_with_no_bright_line_within_0.4_eV_(counted_as_no_if_its_brightness_isn't_calculated)": false}, "notes_on_the_results": {"notes": ["Band gap by G₀W₀: 1.02 eV, direct, at Γ.", "The bands' curvature at r²SCAN's least direct gap suggests an exciton with a radius of 237 Å, too wide for the equation's k-meshes, so the equation wasn't tried. The Wannier–Mott model stands in, with r²SCAN's masses and an electronic permittivity of 13.58 by perturbation theory. It gives a binding energy of 0.00 eV. The exciton's brightness isn't calculated.", "Optical gap: 1.02 eV, with a numerical error of about 0.07 eV."], "on_the_method": {"caveats": ["The bands' curvature at r²SCAN's least direct gap suggests an exciton with a radius of 237 Å, too wide for the equation's k-meshes, so the equation wasn't tried. The Wannier–Mott model stands in, with r²SCAN's masses and an electronic permittivity of 13.58 by perturbation theory. It gives a binding energy of 0.00 eV."], "uncertainty_of_the_calculation": {"optical gap": "0.07 eV"}}}, "run_times": {"this_calculation": ["G₀W₀@r²SCAN quasiparticle energies with their ground state, 5 runs (8 atoms): from 27 s (4 k-points, 465 bands, 100 eV screening cutoff) to 19 min (4 k-points, 1,780 bands, 260 eV screening cutoff) on 4 vCPUs (Intel Xeon), summing to 34 min.", "G₀W₀@r²SCAN quasiparticle energies with their ground state (8 atoms, 75 k-points, 465 bands, 100 eV screening cutoff): 17 min on 16 vCPUs (Intel Xeon).", "r²SCAN single point with band energies, 2 runs (8 atoms): 25 s (147 k-points, bands at 11 k-points) and 43 s (200 k-points, bands at 53 k-points) on 4 vCPUs (Intel Xeon).", "r²SCAN DFPT permittivity and Born charges with their ground state (8 atoms, 432 k-points, 3,072-point non-uniform k-mesh for the field's response in a reduced basis): 15 min on 32 vCPUs (AMD EPYC).", "Together these used 15 vCPU-hours."]}}